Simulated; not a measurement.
{"formula": "BaTbIO6", "space_group": "P312", "property": "effective masses", "method": {"name": "r²SCAN without spin–orbit coupling or phonons, as the bare bands' conductivity masses, averaged over each edge's carriers at 300 K", "program": "Our DFT code and BoltzTraP2 26.3.1"}, "notes": ["A carrier's mass is the harmonic mean over directions.", "The distance to the next band is the least at one k-point, among the states within 0.1 eV of the edge.", "A density-of-states mass gives the effective density of states at 300 K, and can lie under the conductivity mass where a band isn't parabolic.", "Real 4f levels, which are left out, can lie within the gap, and then take the place of a band edge.", "The remaining notes are on the crystal's structure and ground state.", "Tb is calculated as trivalent, with its 4f electrons held in the core, so their moment and levels are left out. Its PAW file is pslibrary's, regenerated with an added f projector that was set by agreement with VASP.", "Tb's filled 4f level can really lie above the anions' bands, and narrow the gap greatly.", "The gap in r²SCAN is usually too narrow, unless a real 4f level lies inside it.", "The ground state's values with spin–orbit coupling are our DFT code's without it, plus the changes that VASP finds in r²SCAN, since our DFT code can't add it with our PAW files that hold 4f electrons in the core."], "caution": "Some of these results are doubtful; see the notes after them.", "values": {"electron_mass_mₑ": 0.61, "electron_masses_by_direction_mₑ": {"in the ab plane": 0.6, "along c": 0.64}, "electron_density_of_states_mass_mₑ": 0.6, "effective_density_of_conduction_states_at_300_K_per_cm3": 1.2e+19, "conduction_bottom_at": "Γ", "distance_to_the_next_conduction_band_eV": 3.59, "hole_mass_mₑ": 4.1, "hole_masses_by_direction_mₑ": {"in the ab plane": 3.8, "along c": 4.8}, "hole_density_of_states_mass_mₑ": 3.2, "effective_density_of_valence_states_at_300_K_per_cm3": 1.4e+20, "valence_top_at": "Γ", "distance_to_the_next_valence_band_eV": 0.12}, "structure": {"cell": {"a": 5.651, "c": 5.52}, "sites": [["Ba", "1a", 0, 0, 0], ["Tb", "1d", "1/3", "2/3", 0.5], ["I", "1f", "2/3", "1/3", 0.5], ["O", "6l", 0.4021, 0.0505, 0.6956]], "relaxed_in": "r²SCAN", "starting_structure": "a calculated one from the Alexandria database"}, "ground_state": {"method": "r²SCAN", "program": "our DFT code", "energy_above_hull_meV_per_atom": 1, "magnetic_order_without_4f_moments": "none"}, "notes_on_the_results": {"on_the_method": {"known_error": "We have no test on bands as narrow as its holes', whose masses depend strongly on the functional, and whose real carriers often hop as small polarons."}}, "run_times": {"this_property": ["Our DFT code, r²SCAN single point with band energies, 3 runs (9 atoms, 4×4×4 k-mesh): from 7 s (bands at 37 k-points) to 18 s (bands at 89 k-points) on 4 vCPUs (Intel Xeon), summing to 36 s.", "Our DFT code, r²SCAN single point with band energies, 2 runs (9 atoms, 4×4×4 k-mesh, bands at 320 k-points): 6 s each on 16 vCPUs (AMD EPYC).", "BoltzTraP2, band interpolation and Boltzmann transport (9 atoms, 4 bands, 163 irreducible k-points): 4 s on 4 vCPUs (AMD EPYC).", "Together these used 5.9 vCPU-minutes."]}}